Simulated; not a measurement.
{"material": "amorphous Hf₅₀Lu₃₉Si₁₁ oxynitride with 13% N", "nominal_atomic_percent": {"Hf": 18.55, "Lu": 14.47, "N": 8.18, "O": 54.72, "Si": 4.08}, "how_its_cells_were_made": "The learned potential PET-MAD-S 1.6 cooled 6 melts of about 97 atoms (starting temperature 4300 to 4500 K) at 95 to 99 K/ps, with its pressure corrected to DFT's, to 45% of their starting temperature, and then to 300 K in a few ps. VASP, in r²SCAN+rVV10 without spin, then relaxed each glass's atoms and volume at 0 K. Springs kept the hot anions from pairing. So fast a quench leaves more disorder than a real glass has, and the composition may really crystallise or unmix.", "cell": "Number 6 of 6. One cell's values scatter about the glass's.", "atoms_in_the_cell": {"Hf": 18, "Lu": 14, "N": 8, "O": 53, "Si": 4}, "structure": {"method": "A learned potential's quench, last relaxed in r²SCAN+rVV10 by our DFT code.", "cubic_cell_side_angstrom": 10.91, "positions_angstrom": {"Hf": [[5.51, 0.03, 7.58], [0.98, 0.95, 9.79], [1.46, 6.99, 3.74], [6.39, 3.63, 2.04], [4.65, 5.34, 4.34], [4.45, 8.79, 5.48], [9.85, 7.06, 6.93], [7.84, 1.55, 9.44], [3.4, 5.96, 0.69], [4.88, 0.81, 10.66], [5.37, 4.0, 9.86], [7.47, 6.58, 4.83], [7.78, 1.12, 3.54], [7.98, 9.0, 8.01], [9.94, 2.18, 1.21], [9.4, 7.44, 1.85], [10.33, 9.33, 4.68], [2.11, 6.67, 6.58]], "Lu": [[6.55, 7.59, 0.32], [0.48, 6.84, 9.49], [2.77, 9.19, 8.68], [10.46, 3.92, 7.49], [6.3, 3.4, 6.71], [2.72, 2.7, 1.23], [2.6, 3.53, 8.4], [0.88, 1.72, 4.32], [9.08, 1.14, 6.43], [4.25, 1.58, 4.55], [8.54, 4.99, 10.24], [1.63, 8.74, 1.07], [5.86, 6.54, 7.84], [9.21, 3.89, 4.27]], "N": [[6.88, 0.29, 10.87], [1.43, 5.18, 7.71], [3.6, 10.3, 6.68], [7.72, 0.14, 7.99], [8.1, 6.24, 0.99], [9.42, 0.26, 4.44], [10.88, 3.19, 2.88], [0.34, 7.26, 5.43]], "O": [[0.89, 1.52, 0.89], [2.75, 8.14, 4.8], [0.41, 8.68, 2.93], [4.69, 10.19, 3.94], [9.58, 8.12, 8.8], [10.47, 2.75, 5.7], [8.75, 7.88, 3.83], [8.95, 0.46, 1.78], [3.25, 4.33, 10.33], [7.76, 7.27, 6.8], [1.06, 10.57, 5.32], [10.68, 5.87, 2.76], [9.43, 9.12, 6.44], [7.29, 3.38, 0.06], [6.12, 9.26, 6.7], [5.58, 7.3, 4.48], [6.88, 4.93, 8.83], [1.58, 9.99, 10.32], [5.78, 1.97, 9.02], [2.71, 7.22, 2.13], [7.15, 4.95, 3.61], [2.9, 1.66, 10.07], [8.28, 8.95, 0.93], [4.92, 2.74, 0.68], [10.91, 7.54, 0.52], [6.64, 8.05, 9.19], [1.38, 0.01, 7.94], [4.73, 3.56, 5.07], [0.69, 2.56, 8.6], [6.1, 5.43, 6.0], [10.29, 4.19, 0.54], [5.23, 8.48, 1.72], [1.2, 7.95, 7.88], [2.39, 1.73, 6.01], [1.82, 4.72, 1.5], [9.12, 5.43, 5.73], [4.67, 4.89, 2.35], [2.67, 1.96, 3.19], [8.52, 2.82, 7.93], [2.58, 7.36, 10.37], [3.94, 7.44, 7.2], [5.24, 5.92, 10.74], [2.69, 5.6, 4.75], [5.92, 2.05, 3.12], [4.61, 4.18, 8.0], [6.78, 10.42, 2.53], [7.84, 2.4, 5.18], [5.6, 1.41, 6.24], [9.74, 1.4, 10.21], [9.8, 5.64, 8.59], [4.54, 10.31, 9.3], [8.3, 2.79, 2.5], [4.24, 10.87, 1.45]], "Si": [[5.15, 9.92, 2.41], [7.76, 10.46, 1.14], [0.26, 4.54, 1.93], [2.12, 0.18, 6.49]]}}, "density": {"method": "The volume that VASP's r²SCAN+rVV10 gave after the learned potential's quench.", "known_error": "It was 4% from the measured density (root mean square) in 45 oxide glasses and dense films.", "g_per_cm3": 8.61}, "thermal_conductivity": {"method": "Calculated by the harmonic theory of Allen and Feldman, in r²SCAN+rVV10 without spin, by our plane-wave PAW DFT code. That relaxed the cell's atoms again at its volume, to 0.003 eV/Å, and found its force constants by perturbation theory, at 500 eV and Γ. They were interpolated to 4×4×4 wavevectors, with the long-ranged forces of the Born charges. A mode's diffusivity sums its couplings to the others by the heat flux, and we gave that sum's delta function a Gaussian's standard deviation of 1.1 meV, which is four spacings of the lower half of the modes. The modes have Bose–Einstein statistics, and the structure is frozen at every temperature. Anharmonicity, the long free paths of sound waves, any electrons' heat and a film's interfaces are left out.", "known_error": "It usually reads low, and it failed its check on films. For about 55 bulk oxide glasses at room temperature, it gave a median 0.8 of the measured value, and 0.65 to 1.1 for eight in ten. About a quarter of those were measured as diffusivities, which we multiplied by our own heat capacities. For 19 oxide and nitride films the median was 0.8 too, but that range was 0.5 to 1.6, and it predicted the changes between one laboratory's films no better than assuming none. In–Zn and In–Ga–Zn oxides read 0.45 to 0.75, and no oxide of Hf or Zr could be checked. Other temperatures are nearly unchecked, and the cold values can be much lower still, as Si₃N₄'s was at 100 K.", "at_300_k_w_per_m_k": 0.672, "along_x_y_and_z_at_300_k_w_per_m_k": [0.71, 0.618, 0.688], "by_temperature_w_per_m_k": {"100 K": 0.345, "150 K": 0.466, "200 K": 0.558, "250 K": 0.624, "300 K": 0.672, "400 K": 0.731, "500 K": 0.764, "600 K": 0.784}}, "dielectric_response": {"method": "Perturbation theory in r²SCAN+rVV10 by our DFT code, on a shifted 2×2×2 mesh, with the ions' part from the harmonic modes at Γ. One soft mode can dominate that part in a cell.", "known_error": "These weren't themselves checked against measurements. In 356 oxide cells both constants were a median 2% above those of a method in VASP, whose static constant erred by about 25% against measured oxides. That one was 1.6 to 1.8 times too high for five of nine films with much La or Zr, and only 0.4 to 0.6 of the four highest measured constants, those of Nb₂O₅, SrTa₂O₆, LaLuO₃ and a bismuth borate.", "electronic_dielectric_constant": 4.23, "static_dielectric_constant": 16.8, "mean_born_charges_e": {"Hf": 4.85, "Lu": 3.67, "N": -2.96, "O": -2.42, "Si": 3.39}}, "run_times": ["r²SCAN+rVV10 relaxation, perturbation theory with a field and Allen–Feldman sums in our DFT code (97 atoms): 951 s on 16 vCPUs (AMD EPYC)."]}